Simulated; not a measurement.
{"material": "amorphous SiO₂/largely crystalline HfO₂ with an oxide layer of 50% Be and 50% Ra", "family": "dipole layers between amorphous silica and largely crystalline hafnia", "design": {"dopant": "Ra", "codopant": "Be", "share": 50}, "added_cations_1e14_per_cm2": {"Be": 3.63, "Ra": 3.63}, "method": "Learned potentials made this structure. NEP89 quenched the two films, and PET-MAD relaxed them, and then, with every mass set to 25 u, melted the middle of the stack at 5000 K, held it at 3200 K for 4.5 ps, cooled it to 1400 K in 9 ps and then to 100 K, and relaxed it. r²SCAN at 500 eV (PAW, Γ point, dipole correction) then relaxed it for up to 12 steps, towards 0.12 eV/Å. Atoms tagged 0 stayed where the potentials put them, and those tagged 2 moved as one body. The undoped stacks' and crystalline oxides' values were calculated beforehand in the DFT code, with the same PAW files. A threshold shift is the vacuum step of a blank, which is the same stack with a layer of HfO₂, less this stack's.", "check_against_measurements": "This method missed its check: for six elements, differences between mean shifts were 0.32 V off, where 0.25 was allowed and predicting no change gives 0.44. That supports a large change's direction, and not its size. The other quantities are unchecked. No measured shift was compared for Be. No measured shift was compared for Ra.", "limits": "There is no silicon channel, gate metal or fixed charge, and the layer was put at the interface by hand. The potentials have no explicit long-range electrostatics. PET-MAD's energies favour large dipoles more than r²SCAN's do, so it probably exaggerates differences between layers. The slab's free faces can set its gap. The melt's height is fixed by an assumed volume for each oxide, which the added thickness mostly repeats.", "note": "This is one small glass. Its step scatters from glass to glass by 0.6 to 1.2 V, depending on the layer, so only the mean of many is a prediction. A state's shares are as the DFT code divides it among the atoms, and another division would give other shares.", "zero_of_the_shifts": "The blank only adds HfO₂ to HfO₂, which should shift nothing, yet its vacuum step lies 0.26 ± 0.05 V from that of the stack with no layer, for an unknown cause. So the zero of these shifts is unsure by about that much, and those from the blank were mostly more negative than the measured ones.", "threshold_shift_of_all_cells_V": {"mean": -0.628, "standard_error": 0.077, "cells": 128, "mean_from_the_stack_with_no_layer": -0.363}, "r2SCAN": {"vacuum_step_hafnia_less_silica_eV": -0.765, "slab_gap_eV": 3.866, "highest_filled_state_shares": {"O": 0.95, "Si": 0.0, "Hf": 0.05, "Ra": 0.0, "Be": 0.0}, "lowest_empty_state_shares": {"O": 0.58, "Si": 0.04, "Hf": 0.12, "Ra": 0.24, "Be": 0.02}, "threshold_shift_V": -0.91, "largest_force_left_eV_per_angstrom": 0.05, "dopants": {"Be": {"effective_coordination_number": 2.97, "oxygen_bond_angstrom": 1.556, "share_of_its_oxygens_on_Si": 0.4, "share_of_its_oxygens_on_Hf": 0.6}, "Ra": {"effective_coordination_number": 5.32, "oxygen_bond_angstrom": 2.776, "share_of_its_oxygens_on_Si": 0.2, "share_of_its_oxygens_on_Hf": 0.85}}, "Si_O_Si_bridges": 44, "oxygens_on_one_Si": 8, "O_O_bonds": 0}, "structure_from_the_learned_potentials": {"cell_angstrom": [10.5, 10.5, 29.0], "elements": "O O O Si O O O Si Si Si O O O O Si O O O O O O O O O O Si Si O O O Si Si O Si O O Si O O O Si Si Si O Si O O Si O O O O O O O O Si O Si O O Si Si O Si O Si Si O Si O O O Hf O O Hf O O Hf O O O Hf O O Hf Hf Hf O O Hf Hf O O O Hf Hf O O O O O O O Hf O Hf Hf Hf O O O O O O O Hf O O Hf O O Hf O Hf O O O Hf Hf O Hf O O O O O O O O Hf Hf O O Ra Ra O O Ra Ra Be Be O O Be O Be O O", "tags": "1001110110101101100000101001101011100010000010100111001000101100001101112212211111121222211122112122221221111212122211112211211111112121122221211111111111111111", "positions_angstrom": [[6.253, 9.057, 12.312], [8.244, 7.063, 5.194], [1.873, 1.411, 7.013], [2.747, 4.047, 12.019], [8.714, 9.822, 12.38], [2.388, 6.304, 10.164], [1.326, 9.439, 7.282], [7.058, 6.195, 10.826], [9.725, 2.729, 9.596], [7.905, 9.722, 8.49], [6.519, 2.145, 12.116], [9.821, 8.393, 6.472], [8.044, 7.381, 11.426], [10.082, 1.527, 12.91], [4.308, 3.884, 6.403], [1.645, 0.091, 11.917], [5.775, 3.321, 9.952], [9.495, 9.501, 8.819], [7.973, 9.884, 5.279], [5.726, 4.216, 5.679], [7.394, 2.097, 5.546], [3.8, 10.243, 7.508], [9.971, 10.249, 14.779], [7.485, 3.846, 7.596], [7.359, 5.909, 9.279], [7.238, 3.66, 5.983], [0.405, 1.994, 6.763], [0.429, 2.241, 10.584], [7.277, 4.712, 11.562], [1.698, 5.361, 7.749], [5.101, 7.904, 12.135], [2.68, 9.256, 8.13], [3.21, 3.779, 10.5], [2.248, 9.167, 11.297], [8.274, 2.378, 10.292], [7.784, 0.582, 7.609], [1.443, 4.853, 6.219], [3.001, 4.612, 5.708], [2.033, 2.558, 12.622], [8.394, 4.509, 5.204], [8.338, 4.94, 8.454], [3.43, 1.327, 7.403], [1.965, 6.646, 8.688], [0.536, 7.417, 8.746], [7.646, 8.996, 11.477], [4.382, 4.26, 8.007], [9.508, 4.33, 9.417], [0.031, 8.687, 7.875], [7.431, 8.528, 7.451], [1.348, 7.973, 11.907], [2.392, 9.536, 9.727], [5.162, 6.996, 13.464], [0.649, 3.451, 6.126], [0.347, 5.81, 5.416], [7.294, 9.622, 9.999], [4.195, 2.248, 6.316], [9.213, 5.822, 5.731], [9.158, 5.789, 7.358], [6.996, 3.159, 10.966], [9.852, 1.128, 5.882], [4.031, 3.969, 12.993], [0.891, 1.523, 11.95], [8.248, 0.815, 6.055], [3.086, 7.684, 8.07], [8.273, 8.459, 6.036], [10.147, 2.132, 8.158], [9.123, 0.376, 13.568], [4.278, 3.361, 9.352], [3.798, 1.894, 8.875], [6.441, 2.043, 13.716], [3.746, 8.775, 11.904], [5.564, 6.85, 10.956], [9.163, 1.021, 21.53], [5.239, 9.858, 22.231], [4.923, 2.619, 19.778], [3.965, 2.715, 23.428], [5.438, 6.178, 21.918], [5.266, 9.706, 20.108], [9.606, 7.833, 21.127], [3.528, 4.113, 19.431], [4.353, 4.599, 17.684], [9.85, 5.773, 19.728], [9.444, 7.229, 17.599], [2.859, 7.741, 23.175], [6.827, 7.864, 18.179], [1.071, 4.391, 21.735], [5.332, 2.645, 21.888], [7.792, 0.978, 23.066], [0.401, 6.388, 21.718], [5.053, 1.341, 14.235], [9.7, 3.751, 17.445], [0.819, 2.578, 17.916], [2.618, 4.394, 23.038], [3.42, 9.696, 23.623], [8.966, 3.837, 21.318], [7.222, 6.783, 20.892], [0.0, 2.589, 21.995], [4.016, 0.751, 19.377], [6.038, 8.127, 22.72], [6.887, 5.966, 23.415], [3.825, 4.298, 21.392], [6.353, 4.364, 21.511], [2.65, 9.788, 19.467], [8.753, 9.5, 23.028], [1.164, 8.336, 22.265], [0.655, 6.413, 18.22], [1.802, 4.551, 18.286], [7.092, 0.256, 19.392], [8.782, 3.872, 19.328], [8.014, 7.6, 22.59], [7.726, 1.059, 14.171], [9.161, 2.648, 23.548], [1.605, 8.179, 17.945], [1.488, 2.724, 23.6], [1.589, 6.15, 23.479], [1.143, 0.732, 22.06], [8.085, 9.333, 20.25], [8.391, 7.456, 19.383], [7.69, 2.195, 19.226], [4.683, 6.065, 19.745], [10.25, 9.828, 21.466], [3.892, 7.768, 21.516], [4.224, 7.592, 17.62], [5.112, 5.154, 14.368], [6.176, 0.035, 23.806], [5.737, 6.225, 17.899], [0.071, 2.625, 19.724], [6.286, 5.82, 15.908], [7.339, 5.077, 18.508], [3.41, 7.833, 19.425], [2.689, 4.692, 16.375], [1.868, 6.646, 19.998], [7.925, 4.292, 22.913], [2.724, 2.204, 18.637], [6.456, 0.917, 21.501], [1.687, 3.05, 15.802], [10.498, 9.94, 19.352], [6.686, 2.731, 23.396], [9.317, 6.024, 22.926], [3.842, 0.919, 21.552], [4.044, 6.006, 23.437], [3.117, 2.119, 14.467], [2.718, 1.115, 23.199], [5.445, 0.511, 17.955], [2.08, 0.529, 15.026], [2.111, 8.158, 14.942], [6.523, 9.221, 16.033], [3.498, 5.994, 15.138], [4.165, 3.502, 15.474], [9.065, 5.269, 15.344], [6.299, 2.791, 17.053], [9.731, 10.49, 18.051], [1.318, 9.431, 18.788], [0.306, 0.754, 17.124], [1.728, 5.228, 12.383], [0.612, 0.466, 15.605], [1.047, 5.966, 16.222], [1.704, 6.502, 11.479], [6.653, 3.538, 14.33], [8.241, 10.422, 17.736]]}, "structure_after_r2SCAN": {"cell_angstrom": [10.5, 10.5, 29.0], "elements": "O O O Si O O O Si Si Si O O O O Si O O O O O O O O O O Si Si O O O Si Si O Si O O Si O O O Si Si Si O Si O O Si O O O O O O O O Si O Si O O Si Si O Si O Si Si O Si O O O Hf O O Hf O O Hf O O O Hf O O Hf Hf Hf O O Hf Hf O O O Hf Hf O O O O O O O Hf O Hf Hf Hf O O O O O O O Hf O O Hf O O Hf O Hf O O O Hf Hf O Hf O O O O O O O O Hf Hf O O Ra Ra O O Ra Ra Be Be O O Be O Be O O", "tags": "1001110110101101100000101001101011100010000010100111001000101100001101112212211111121222211122112122221221111212122211112211211111112121122221211111111111111111", "positions_angstrom": [[6.212, 9.029, 12.304], [8.244, 7.063, 5.194], [1.873, 1.411, 7.013], [2.705, 3.994, 12.006], [8.668, 9.809, 12.389], [2.41, 6.305, 10.152], [1.326, 9.439, 7.282], [7.02, 6.215, 10.776], [9.707, 2.727, 9.596], [7.905, 9.722, 8.49], [6.492, 2.174, 12.127], [9.821, 8.393, 6.472], [8.013, 7.404, 11.347], [10.02, 1.508, 12.881], [4.308, 3.884, 6.403], [1.581, 0.065, 11.893], [5.771, 3.303, 9.927], [9.495, 9.501, 8.819], [7.973, 9.884, 5.279], [5.726, 4.216, 5.679], [7.394, 2.097, 5.546], [3.8, 10.243, 7.508], [9.918, 10.249, 14.778], [7.485, 3.846, 7.596], [7.344, 5.924, 9.233], [7.238, 3.66, 5.983], [0.405, 1.994, 6.763], [0.403, 2.223, 10.572], [7.233, 4.737, 11.507], [1.698, 5.361, 7.749], [5.048, 7.891, 12.095], [2.68, 9.256, 8.13], [3.206, 3.76, 10.491], [2.209, 9.15, 11.289], [8.253, 2.391, 10.285], [7.784, 0.582, 7.609], [1.443, 4.853, 6.219], [3.001, 4.612, 5.708], [1.977, 2.522, 12.609], [8.394, 4.509, 5.204], [8.338, 4.94, 8.454], [3.43, 1.327, 7.403], [1.965, 6.646, 8.688], [0.536, 7.417, 8.746], [7.601, 9.005, 11.468], [4.382, 4.26, 8.007], [9.504, 4.331, 9.416], [0.031, 8.687, 7.875], [7.431, 8.528, 7.451], [1.324, 7.94, 11.879], [2.361, 9.536, 9.716], [5.062, 6.948, 13.39], [0.649, 3.451, 6.126], [0.347, 5.81, 5.416], [7.276, 9.646, 9.986], [4.195, 2.248, 6.316], [9.213, 5.822, 5.731], [9.158, 5.789, 7.358], [6.973, 3.17, 10.968], [9.852, 1.128, 5.882], [3.963, 3.9, 13.007], [0.838, 1.496, 11.943], [8.248, 0.815, 6.055], [3.086, 7.684, 8.07], [8.273, 8.459, 6.036], [10.147, 2.132, 8.158], [9.061, 0.378, 13.575], [4.275, 3.357, 9.352], [3.798, 1.894, 8.875], [6.385, 2.071, 13.731], [3.716, 8.791, 11.87], [5.532, 6.879, 10.885], [8.951, 1.074, 21.537], [5.028, 9.91, 22.238], [4.732, 2.668, 19.792], [3.754, 2.768, 23.436], [5.227, 6.231, 21.925], [5.049, 9.759, 20.117], [9.393, 7.89, 21.145], [3.362, 4.161, 19.427], [4.182, 4.661, 17.69], [9.67, 5.827, 19.752], [9.272, 7.276, 17.633], [2.647, 7.793, 23.182], [6.64, 7.939, 18.186], [0.859, 4.444, 21.742], [5.121, 2.697, 21.895], [7.581, 1.031, 23.073], [0.19, 6.44, 21.725], [5.01, 1.354, 14.267], [9.514, 3.774, 17.48], [0.633, 2.619, 17.94], [2.407, 4.446, 23.045], [3.208, 9.748, 23.63], [8.764, 3.894, 21.335], [7.018, 6.83, 20.898], [-0.211, 2.642, 22.002], [3.824, 0.816, 19.378], [5.827, 8.179, 22.727], [6.676, 6.018, 23.423], [3.614, 4.351, 21.4], [6.142, 4.416, 21.518], [2.45, 9.861, 19.437], [8.541, 9.552, 23.036], [0.953, 8.388, 22.272], [0.493, 6.468, 18.241], [1.626, 4.585, 18.304], [6.896, 0.332, 19.398], [8.595, 3.933, 19.346], [7.802, 7.652, 22.597], [7.668, 1.067, 14.166], [8.95, 2.7, 23.555], [1.419, 8.24, 17.934], [1.276, 2.776, 23.607], [1.378, 6.202, 23.486], [0.931, 0.785, 22.067], [7.872, 9.395, 20.264], [8.19, 7.519, 19.398], [7.495, 2.271, 19.28], [4.495, 6.134, 19.748], [10.039, 9.881, 21.474], [3.681, 7.821, 21.524], [4.021, 7.645, 17.6], [4.977, 5.167, 14.394], [5.965, 0.088, 23.813], [5.558, 6.298, 17.906], [-0.114, 2.657, 19.746], [6.078, 5.895, 15.925], [7.191, 5.163, 18.488], [3.226, 7.91, 19.42], [2.522, 4.712, 16.374], [1.677, 6.724, 20.008], [7.713, 4.344, 22.92], [2.532, 2.256, 18.661], [6.244, 0.969, 21.509], [1.565, 3.052, 15.805], [10.29, 9.954, 19.352], [6.475, 2.783, 23.403], [9.106, 6.077, 22.933], [3.631, 0.971, 21.559], [3.832, 6.059, 23.444], [3.044, 2.141, 14.497], [2.507, 1.167, 23.206], [5.258, 0.579, 17.967], [2.024, 0.54, 15.077], [1.977, 8.168, 15.049], [6.347, 9.408, 16.065], [3.305, 5.958, 15.058], [4.051, 3.524, 15.506], [8.801, 5.43, 15.615], [6.194, 2.862, 17.042], [9.555, 10.539, 18.057], [1.122, 9.494, 18.766], [0.17, 0.766, 17.14], [1.684, 5.177, 12.3], [0.542, 0.48, 15.635], [0.895, 5.996, 16.267], [1.693, 6.476, 11.459], [6.572, 3.562, 14.352], [8.066, 10.54, 17.751]]}, "run_times": ["melt and quench of 2 cells with the learned potential PET-MAD, 64 runs (160 atoms): 2,158 to 6,108 s each on 4 vCPUs (AMD EPYC, Intel Xeon).", "r²SCAN relaxation, 128 runs (160 atoms): 242 to 1,417 s each on 16 vCPUs (AMD EPYC, Intel Xeon).", "HSE06 single point, 4 runs (160 atoms): 644 to 973 s each on 16 vCPUs (AMD EPYC, Intel Xeon)."]}